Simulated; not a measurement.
{"compound": "W(C6H5O)6", "formula": "C36H30O6W", "g_per_mol": 742.5, "ligands_with_charges_guessed_from_their_bond_lengths": {"C6H5O": "[O-]c1ccccc1, bound by 1 O"}, "crystal": "The start is a measured structure (at 293 K, Cross et al., 2003, doi:10.1021/cm020390j; COD 4000278). As it's used here, it's in P2_1/c and is made of molecules, with 4 C36H30O6W in a primitive cell.", "method": "Plane-wave PAW DFT in VASP 6.6.1, at 520 eV, without spin–orbit coupling. rev-vdW-DF2 relaxed the crystal, with its cell and in its starting symmetry unless a mode at Γ proved clearly unstable, and the free molecule. r²SCAN-D4, r²SCAN+rVV10 and, in all but the dearest crystals, PBE0-D4 are single points on those structures. The compound is taken to stay this crystal and to evaporate whole: melting, other crystal forms, the loss of a ligand and decomposition weren't calculated, so a value doesn't show that it can be sublimed. Each molecule is in a cube that keeps it over 9 Å from its images, with a dipole correction. The crystal's k-mesh is 2×2×1 for its energies, in a primitive cell of 13.6×13.5×16.1 Å, and repeats over at least 10.5 Å for its relaxation. PBE0's exact exchange is cut off at 7 Å in both phases. No larger or smaller molecule was tried in the vapour. Its vibrations weren't calculated, so it has no vapour pressure, and the crystal's stability is untested.", "known_errors": ["In a check against measurements, rev-vdW-DF2 met our marks for enthalpies and temperatures, but missed our mark for changes between like compounds. They're mostly halides, carbonyls, cyclopentadienyls and β-diketonates, with no amide or alkoxide. Some vibrations, single points and gases' shapes were redone after its first scores.", "On 69 measured crystals the enthalpy's mean error was 13% in rev-vdW-DF2, 13% in r²SCAN-D4, 19% in r²SCAN+rVV10 and 11% in PBE0-D4, with biases of +8%, +3%, +17% and +3%. Part of that is the measurements', as two of one compound differ by 13% on average, in the 39 that have several. In rev-vdW-DF2 the change between 92 like pairs was off by 14 kJ/mol (81% of its mean size), with the right sign in 40 of the 53 changes of 10 kJ/mol or more.", "On 29, the kelvins at which a measured pressure is reached were off by 8%, 12%, 8% and 12%, in that order of methods, and the pressures by a mean 1.0, 1.6, 1.0 and 1.7 powers of ten. For the 16 metal-organics, hypothetical packings included, log10 of the calculated pressure over the measured one averaged +1.2, +1.9, +0.1 and +2.4, and 9 M(acac)3's entropies of sublimation were 12 to 20% too high, which r²SCAN+rVV10's high enthalpies offset.", "Hypothetical packings were off by 24% in 25 enthalpies and 15% in 6 temperatures, in rev-vdW-DF2. The worst temperature, ZrBr4's, was off by -44%.", "A second DFT program, our DFT code, repeated 44 early crystals' static energies on the same structures. It differed by a mean 1.5% in r²SCAN+rVV10, but was always lower in rev-vdW-DF2: by 4 to 7% for compounds with carbon, and by up to 18% for halides.", "In small crystals, 680 eV (six tested) or finer grids (five) moved the static energies by 0.6% at most. Another 3 Å on the least vacuum and the mesh's least repeat (eleven) moved them by up to 0.3%, or 2% in SbI3. A larger cell for the vibrations moved six crystals' entropies by up to 1.6%, and their lowest optical modes by up to 7%, but in 39 whose first cell had forces of over 0.04 eV/Å it moved the entropy by up to 6%, and in 17 of those a low mode by 10 to 58%. ", "For a random 30 early molecules of over 35 atoms, a longer search of the gas's shapes, from another seed, gained at most 0.6 kJ/mol (0.3% of the static energy). "], "spin": {"net_unpaired_electrons": "0", "about": "No other spin of the crystal's own molecule was calculated."}, "sublimation": [{"change": "W(C6H5O)6, crystal → W(C6H5O)6, gas", "static_energy_kJ_per_mol": {"rev-vdW-DF2": 205.4, "r²SCAN-D4": 198.2, "r²SCAN+rVV10": 217.3, "PBE0-D4": 198.3, "range": "19.1 kJ/mol, 9% of their mean size"}, "enthalpy_at_298_K_kJ_per_mol_guessed_as_2RT_less": {"rev-vdW-DF2": 200.5, "r²SCAN-D4": 193.3, "r²SCAN+rVV10": 212.4, "PBE0-D4": 193.3, "range": "19.1 kJ/mol, 10% of their mean size"}}], "parts_of_the_first_static_energy_kJ_per_mol": {"parting_the_rigid_molecules_in_rev-vdW-DF2": 226.1, "their_relaxing_in_the_gas_in_rev-vdW-DF2": -20.6, "the_D4_term_of_r²SCAN-D4": 137.5, "the_D4_term_of_PBE0-D4": 225.8}, "in_rev-vdW-DF2": {"mean_bonds_Å": {"measured": {"W–O": 1.883}, "relaxed_crystal": {"W–O": 1.924}, "gas": {"W–O": 1.926}}, "crystal": {"density_g_per_cm3": 1.668, "short_contacts_between_molecules_Å": {"O···H": 2.31, "C···H": 2.63, "C···C": 3.22, "W···C": 4.4}, "space_group": "P2_1/c", "hall_symbol": "-P 2ybc", "cell_Å_and_degrees": [13.495, 16.109, 18.769, 90.0, 133.558, 90.0], "fractional_sites": "W 0.4364 0.7611 0.0150; O 0.5299 0.8029 0.1434; O 0.6034 0.7081 0.0685; O 0.3757 0.6636 0.0367; O 0.3510 0.7156 0.8886; O 0.2711 0.8133 0.9640; O 0.4752 0.8600 0.9802; C 0.7769 0.7558 0.4411; C 0.0144 0.7407 0.2251; C 0.0167 0.5985 0.9632; C 0.3441 0.5202 0.7410; C 0.0772 0.0263 0.9393; C 0.3444 0.9616 0.7237; C 0.6857 0.8227 0.3959; C 0.7839 0.7038 0.3851; C 0.9352 0.8090 0.2061; C 0.9545 0.6619 0.1917; C 0.0891 0.6693 0.0199; C 0.0666 0.5492 0.9324; C 0.4168 0.5119 0.8407; C 0.2736 0.5940 0.6917; C 0.0043 0.9522 0.8950; C 0.2179 0.0277 0.9961; C 0.3073 0.9989 0.7697; C 0.4267 0.8906 0.7650; C 0.6024 0.8375 0.2957; C 0.7016 0.7178 0.2848; C 0.7967 0.7996 0.1535; C 0.8166 0.6513 0.1395; C 0.2097 0.6915 0.0452; C 0.1871 0.5708 0.9568; C 0.4197 0.5767 0.8917; C 0.2767 0.6594 0.7418; C 0.0705 0.8802 0.9054; C 0.2862 0.9562 0.0075; C 0.3505 0.9656 0.8559; C 0.4699 0.8561 0.8507; C 0.6111 0.7855 0.2403; C 0.7377 0.7203 0.1200; C 0.2581 0.6424 0.0128; C 0.3498 0.6508 0.8420; C 0.2109 0.8829 0.9597; C 0.4313 0.8937 0.8958; H 0.8417 0.7443 0.5197; H 0.1232 0.7481 0.2683; H 0.9222 0.5817 0.9439; H 0.3433 0.4698 0.7017; H 0.0235 0.0826 0.9290; H 0.3093 0.9874 0.6557; H 0.6785 0.8635 0.4387; H 0.8551 0.6515 0.4198; H 0.9819 0.8706 0.2328; H 0.0174 0.6083 0.2087; H 0.0510 0.7073 0.0450; H 0.0108 0.4934 0.8890; H 0.4725 0.4544 0.8794; H 0.2171 0.6006 0.6137; H 0.8943 0.9513 0.8506; H 0.2760 0.0850 0.0320; H 0.2445 0.0551 0.7384; H 0.4576 0.8614 0.7303; H 0.5301 0.8891 0.2591; H 0.7069 0.6771 0.2410; H 0.7335 0.8525 0.1377; H 0.7680 0.5902 0.1141; H 0.2681 0.7460 0.0906; H 0.2269 0.5340 0.9323; H 0.4767 0.5712 0.9697; H 0.2249 0.7182 0.7053; H 0.0155 0.8217 0.8711; H 0.3962 0.9569 0.0520; H 0.3225 0.9941 0.8928; H 0.5337 0.8005 0.8833"}, "gas": {"W(C6H5O)6": {"search": "The learned potential OrbMol-v2 relaxed 56 shaken starts, with any groups turned, and no other isomer tried. DFT relaxed the shape that it has in the crystal's start, and the potential's lowest. The second ended lower, by 9.6 kJ/mol.", "ligand_atoms_at_bonding_distance": "W has 6 O", "dipole_D": 0.9, "structure_Å": "W -0.177 -0.184 0.439; O -1.178 0.089 -1.188; O -1.053 -1.884 0.627; O 1.235 -0.934 -0.642; O 0.906 -0.522 1.989; O 0.622 1.549 0.151; O -1.520 0.676 1.511; C -0.847 -0.809 -5.231; C -4.443 -3.989 -0.503; C 4.730 0.325 -2.502; C 4.022 -2.875 3.385; C 0.237 4.757 -2.460; C -2.263 4.080 3.759; C -0.870 0.520 -4.800; C -0.949 -1.840 -4.293; C -4.490 -2.595 -0.411; C -3.255 -4.662 -0.204; C 3.664 -0.172 -3.257; C 4.619 0.385 -1.111; C 3.793 -1.606 3.925; C 3.189 -3.357 2.373; C 1.431 4.034 -2.397; C -0.828 4.403 -1.628; C -0.954 3.613 3.620; C -3.313 3.389 3.147; C -0.991 0.825 -3.445; C -1.066 -1.554 -2.933; C -3.364 -1.868 -0.029; C -2.120 -3.952 0.182; C 2.494 -0.604 -2.636; C 3.454 -0.039 -0.472; C 2.741 -0.821 3.458; C 2.133 -2.584 1.892; C 1.567 2.963 -1.515; C -0.712 3.331 -0.743; C -0.682 2.468 2.872; C -3.061 2.243 2.398; C -1.081 -0.216 -2.511; C -2.174 -2.553 0.262; C 2.388 -0.529 -1.240; C 1.915 -1.310 2.436; C 0.489 2.607 -0.693; C -1.742 1.786 2.256; H -0.754 -1.041 -6.294; H -5.329 -4.549 -0.805; H 5.644 0.660 -2.995; H 4.848 -3.486 3.753; H 0.138 5.595 -3.152; H -2.466 4.978 4.345; H -0.790 1.333 -5.525; H -0.936 -2.882 -4.621; H -5.416 -2.064 -0.642; H -3.212 -5.751 -0.269; H 3.740 -0.222 -4.346; H 5.448 0.768 -0.511; H 4.438 -1.224 4.719; H 3.363 -4.348 1.948; H 2.269 4.302 -3.044; H -1.764 4.964 -1.668; H -0.130 4.148 4.097; H -4.339 3.746 3.255; H -1.000 1.857 -3.093; H -1.141 -2.354 -2.196; H -3.387 -0.780 0.041; H -1.184 -4.459 0.423; H 1.649 -0.984 -3.213; H 3.360 0.010 0.614; H 2.543 0.171 3.869; H 1.479 -2.948 1.099; H 2.490 2.383 -1.463; H -1.541 3.047 -0.094; H 0.336 2.098 2.752; H -3.866 1.687 1.914"}}}, "run_times": ["r²SCAN single point on a molecule, to choose its spin, in VASP (73 atoms): 103 s on 32 vCPUs (Intel Xeon).", "rev-vdW-DF2 relaxation of a crystal and its cell in VASP (292 atoms): 3,131 s on 32 vCPUs (AMD EPYC).", "single points on a crystal, up to r²SCAN+rVV10, in VASP (292 atoms): 3,153 s on 32 vCPUs (AMD EPYC).", "single points on a crystal, up to PBE0, in VASP (292 atoms): 33,025 s on 32 vCPUs (AMD EPYC).", "rev-vdW-DF2 single point on a molecule in its crystal's shape, in VASP (73 atoms): 187 s on 32 vCPUs (Intel Xeon).", "a search of a molecule's shapes, with the learned potential OrbMol-v2 (73 atoms): 699 s on 8 vCPUs (AMD EPYC).", "rev-vdW-DF2 relaxation of a molecule in VASP, 2 runs (73 atoms): 1,814 to 3,001 s each on 32 vCPUs (AMD EPYC).", "single points on a molecule, up to r²SCAN+rVV10, in VASP (73 atoms): 1,248 s on 32 vCPUs (AMD EPYC).", "single points on a molecule, up to PBE0, in VASP (73 atoms): 569 s on 32 vCPUs (Intel Xeon)."]}